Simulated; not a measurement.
{"formula": "GaV3O9", "space_group": "C2/c", "property": "Seebeck coefficient against doping and temperature", "of": {"carriers": "electrons"}, "method": {"name": "Boltzmann equation at a constant relaxation time, on r²SCAN's bands with spin–orbit coupling", "program": "The DFT code and BoltzTraP2 26.3.1", "known_error": "In our only tests with gaps over 1 eV in r²SCAN, on three oxides and TiCoSb, whose gaps reach 2.2 eV, it fell short of all 14 measured coefficients, typically by a third. Our checks add no k-points between the lines that a note describes, so a value can occasionally be off by several times what they show, above all where many bands cross near an edge, as in a supercell."}, "notes": ["Each mass is that of one parabolic band with as many electrons and the same conductivity or Seebeck coefficient.", "The values without an axis are for grains of all orientations side by side. In so low a symmetry the axes are the conductivity's principal ones, which are found anew at each doping and temperature.", "While one sign of carrier conducts, the coefficient depends on how the relaxation time changes with energy, and not on its length. The second set of values has scattering in proportion to the density of states, which in doped crystals missed measurements by more, nearly always falling short, and sometimes had the wrong sign.", "The highest power factor is sought among the dopings of 10¹⁷ to 10²¹ per cm³ that give the coefficient the carriers' own sign, and leave the Fermi level within 0.5 eV of the gap.", "Doping only moves the Fermi level in the static crystal's bands, which is crude at 10²¹ per cm³. Phonon drag and polarons are left out, and whether the crystal can be so doped or so heated isn't calculated.", "The remaining notes are on the crystal's structure and ground state.", "In our tests on thirteen oxides of pentavalent V, the gap in r²SCAN was from 13% narrower than the measured one to 30% wider, and more often wider."], "structure": {"cell": {"a": 13.937, "b": 6.938, "c": 9.948, "beta": 125.86}, "sites": [["Ga", "4c", 0.25, 0.25, 0], ["V", "4e", 0, 0.4815, 0.25], ["V", "8f", 0.1228, 0.1033, 0.1814], ["O", "4a", 0, 0, 0], ["O", "8f", 0.0732, 0.3318, 0.1949], ["O", "8f", 0.1007, 0.3823, 0.9082], ["O", "8f", 0.1645, 0.0321, 0.8443], ["O", "8f", 0.2334, 0.1286, 0.1637]], "relaxed_in": "r²SCAN", "starting_structure": "a calculated one from the Alexandria database"}, "values": {"net_doping_per_cm3": [1e+18, 1e+19, 1e+20, 1e+21], "seebeck_coefficient_microvolt_per_K": {"300 K": [-685, -486, -290, -106], "600 K": [-750, -552, -353, -158], "900 K": [-781, -582, -384, -185]}, "seebeck_coefficient_with_scattering_by_density_of_states_microvolt_per_K": {"300 K": [-640, -442, -246, -69], "600 K": [-720, -521, -324, -135], "900 K": [-764, -566, -368, -175]}, "seebeck_coefficient_by_axis_microvolt_per_K": {"best conducting": {"300 K": [-691, -493, -296, -113], "600 K": [-755, -557, -358, -162], "900 K": [-784, -586, -387, -188]}, "second": {"300 K": [-688, -490, -292, -105], "600 K": [-747, -548, -350, -153], "900 K": [-777, -578, -380, -181]}, "third": {"300 K": [-670, -472, -276, -95], "600 K": [-744, -545, -348, -156], "900 K": [-779, -581, -382, -186]}}, "conductivity_over_relaxation_time_1e18_per_ohm_m_s": {"300 K": [0.0065, 0.065, 0.64, 5.3], "600 K": [0.0045, 0.045, 0.44, 3.8], "900 K": [0.0034, 0.034, 0.34, 3.0]}, "conductivity_over_relaxation_time_by_axis_1e18_per_ohm_m_s": {"best conducting": {"300 K": [0.0086, 0.086, 0.84, 7.3], "600 K": [0.0062, 0.062, 0.61, 5.4], "900 K": [0.0048, 0.048, 0.48, 4.3]}, "second": {"300 K": [0.0061, 0.061, 0.6, 5.0], "600 K": [0.0042, 0.042, 0.41, 3.6], "900 K": [0.0031, 0.031, 0.31, 2.7]}, "third": {"300 K": [0.0049, 0.049, 0.47, 3.5], "600 K": [0.0031, 0.031, 0.31, 2.6], "900 K": [0.0023, 0.023, 0.23, 2.0]}}, "fermi_level_above_the_conduction_band_bottom_eV": {"300 K": [-0.15, -0.09, -0.03, 0.05], "600 K": [-0.35, -0.24, -0.11, 0.02], "900 K": [-0.58, -0.4, -0.22, -0.02]}, "conductivity_mass_in_electron_masses": {"300 K": [4.3, 4.3, 4.4, 5.4], "600 K": [6.2, 6.3, 6.3, 7.3], "900 K": [8.2, 8.2, 8.3, 9.3]}, "seebeck_mass_in_electron_masses": {"300 K": [4.4, 4.4, 4.4, 3.9], "600 K": [3.6, 3.6, 3.6, 3.3], "900 K": [3.1, 3.1, 3.1, 2.8]}, "highest_power_factor_over_relaxation_time_1e10_W_per_m_K2_s": {"300 K": 7.4, "600 K": 9.9, "900 K": 10}, "doping_at_that_power_factor_per_cm3": {"300 K": 4e+20, "600 K": 7e+20, "900 K": 9e+20}, "seebeck_coefficient_at_that_power_factor_microvolt_per_K": {"300 K": -173, "600 K": -190, "900 K": -195}, "gap_of_these_bands_eV": 2.8}, "ground_state": {"method": "r²SCAN", "program": "dft", "energy_above_hull_meV_per_atom": 5, "magnetic_order": "none"}, "notes_on_the_results": {"notes": ["The bands have a gap of 2.80 eV, against a gap of 2.81 eV without spin–orbit coupling.", "Within 0.3 eV of their bottom, the conduction bands have minima at a point near k = (1, 0.2, 0) (2 valleys). Here k is in the reciprocal axes of the conventional cell. Valleys with a barrier of under 15 meV between them count as one. Where two bands cross, the interpolation can make the crossing look like a valley.", "The sums count the calculated bands' states within 1.2 eV of the band edges, with BoltzTraP2's limit on the Fermi function's argument (fd._FD_XMAX) set to 60. For the second set, our script finds the mean squared velocity at each energy in bins of 0.005 meV, on up to eight randomly shifted k-meshes.", "BoltzTraP2 interpolated the bands from 426 k-points that symmetry leaves distinct, and misses further points near the edges by about 1 meV. The crystal's lattice planes lie up to 8.1 Å apart, so each k-point near a band edge was put on a line of 16 across the zone, at right angles to those planes. As a check, the sums were repeated with lines of half as many, and with a Fourier series that is smoother from one line to the next, each time with other random shifts. That changes the given tables of Seebeck coefficients and conductivities by 2% or less, with a coefficient's size taken as at least 86 μV/K and at most 500."]}, "run_times": {"this_property": ["r²SCAN+SOC single point with band energies, 2 runs (26 atoms, 30 k-points): 34 s (bands at 35 k-points) and 81 s (bands at 112 k-points) on 16 vCPUs (AMD EPYC).", "r²SCAN+SOC single point with band energies, 2 runs (26 atoms, 30 k-points): 3.2 min (bands at 161 k-points) and 3.8 min (bands at 160 k-points) on 16 vCPUs (Intel Xeon).", "BoltzTraP2, band interpolation and Boltzmann transport, 3 runs (26 atoms, 24 bands): from 27 s (218 irreducible k-points) to 29 s (426 irreducible k-points) on 4 vCPUs (AMD EPYC), summing to 83 s.", "BoltzTraP2, band interpolation and search for valleys (26 atoms, 24 bands, 111 irreducible k-points): 3 s on 4 vCPUs (AMD EPYC).", "Together these used 2.5 vCPU-hours."]}}